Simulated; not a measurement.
{"series": "AlN with 8 X on cation sites, in a cell of 48 formula units, stress-free", "what_changes": "the element X", "about": "These values are gathered from the members' own records, and the series may have further members that aren't given here. A pair of members is compared in the methods that have both. The methods disagree on it if two put it in opposite orders, each by more than any stated margin, and it's otherwise too close to tell if one is within that margin. Signs are counted likewise. A percentage is null where the mean size is within the margin. Agreement between methods doesn't show that they're right.", "quantities": [{"quantity": "the rock salt phase's energy over the wurtzite phase's, in meV per formula unit"}, {"quantity": "the wurtzite phase's gap, in eV", "methods_and_checks": ["DFT, from structures that the learned potential PET-MAD proposed. Each semilocal functional has its own relaxations, and any other method is a single point on those of r²SCAN+rVV10. The gap counts a defect's level. The nearest checks against measurements follow. The HSE06 gap, against AlScN, AlBN, AlYN and ZnMgO films: 12% off on 13 values (mark 10%); the changes are 39% off; 7 of 8 go the right way. This missed our marks."], "agreement": {"margin": 0.03, "all methods": {"on_each_pair's_order": {"agree": 99, "disagree": 3, "too_close_to_tell": 3}}, "r²SCAN against r²SCAN+rVV10": {"on_each_pair's_order": {"agree": 104, "disagree": 0, "too_close_to_tell": 1}, "mean_difference": 0.014, "mean_absolute_difference_as_percent_of_the_mean_size": 0.4}, "HSE06 against r²SCAN+rVV10": {"on_each_pair's_order": {"agree": 102, "disagree": 1, "too_close_to_tell": 2}, "mean_difference": 0.825, "mean_absolute_difference_as_percent_of_the_mean_size": 25.3}}}, {"quantity": "the barrier to uniform reversal by the layered hexagonal structure, in meV per formula unit"}, {"quantity": "the barrier on the lowest free path found, in meV per formula unit"}, {"quantity": "the polarisation that reverses by the layered hexagonal structure, in μC/cm²", "methods_and_checks": ["DFT, from structures that the learned potential PET-MAD proposed. Each semilocal functional has its own relaxations, and any other method is a single point on those of r²SCAN+rVV10. The nearest checks against measurements follow, for r²SCAN+rVV10. The polarisation, against the remanent one of AlScN, AlBN, AlYN, AlGdN, GaScN and ZnMgO films: 7% off on 15 values (mark 10%); the changes are 37% off; 6 of 6 go the right way. This met our marks."], "agreement": {"margin": 0.3, "all methods": {"on_each_pair's_order": {"agree": 82, "disagree": 0, "too_close_to_tell": 9}}, "r²SCAN against r²SCAN+rVV10": {"on_each_pair's_order": {"agree": 82, "disagree": 0, "too_close_to_tell": 9}, "mean_difference": -0.2, "mean_absolute_difference_as_percent_of_the_mean_size": 0.2}}}]}